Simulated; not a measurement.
{"formula": "BaMn2P2", "space_group": "I4/mmm", "property": "sound speeds, the Debye temperature, and rough estimates of the thermal conductivity", "method": {"name": "Christoffel's equation for sound, starting from the crystal as relaxed in RPBE", "program": "dft", "run_in": "RPBE", "by_quantity": ["Debye temperature, longitudinal speed of sound, transverse speed of sound: RPBE, from the elastic constants"], "in_general": "The elastic constants, from strained cells in the ground state's own method, give the speeds and the Debye temperature. Cahill's model gives the conductivity of a glass, and Slack's formula a rough one for the crystal, with no scattering calculated and the anharmonicity guessed from Poisson's ratio. In our test on 51 measured crystals, with r²SCAN's elastic constants, Slack's was typically off by a factor of 2.6, either way. The ground state's own program gives the stresses. Our own scripts fit the elastic constants to them, and apply the published formulas."}, "values": {"longitudinal_sound_speed_of_a_polycrystal_in_km/s": 4.39, "shear_sound_speed_of_a_polycrystal_in_km/s": 2.64, "Debye_mean_of_the_sound_speeds_in_km/s": 2.89, "highest_sound_speed_in_any_direction_in_km/s": 4.83, "lowest_sound_speed_in_any_direction_in_km/s": 2.34, "acoustic_impedance_of_a_polycrystal_in_MRayl": 21.3, "Debye_temperature_from_the_elastic_constants_in_K": 312, "least_lattice_thermal_conductivity_at_300_K_by_Cahill's_model_in_W/(m_K)": 0.66, "lattice_thermal_conductivity_at_300_K_by_Slack's_formula_in_W/(m_K)": 10.5}, "structure": {"cell": {"a": 4.021, "c": 13.063}, "sites": [["Ba", "2a", 0, 0, 0], ["Mn", "4d", 0, 0.5, 0.25], ["P", "4e", 0, 0, 0.3518]], "relaxed_in": "RPBE", "starting_structure": "a measured one from the Crystallography Open Database"}, "notes_on_the_results": {"notes": ["Sound, from the elastic constants by the DFT code's RPBE: in a polycrystal 4.39 km/s lengthwise and 2.64 in shear, from a bulk modulus of 48.5 GPa, a shear modulus of 33.8 GPa and a density of 4.86 g/cm³. Its acoustic impedance is 21.3 MRayl.", "The three waves' speeds in km/s are 4.83, 2.87 and 2.34 along a; 4.10, 2.34 and 2.34 along c. Over all directions they range from 2.34 to 4.83.", "Debye temperature: 312 K, from a mean speed of 2.89 km/s, which is over the single crystal's directions and weights the slowest waves most.", "Cahill's model gives 0.66 W/(m K) at 300 K for the conductivity that its lattice would have as a glass, which is roughly the least that it could have.", "Slack's formula gives 11 W/(m K) at 300 K, for 5 atoms in the primitive cell and a Grüneisen parameter of 1.35, which is only guessed from Poisson's ratio, 0.22. No scattering of phonons was calculated."]}, "run_times": {"this_calculation": ["RPBE relaxation in a fixed cell for the elastic constants, 5 runs (5 atoms, 17×17×17 k-mesh, spin-polarised): from 17 s (1 step) to 6.3 min (5 steps) on 16 vCPUs, summing to 11 min."]}}